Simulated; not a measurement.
{"formula": "MgHfN2", "space_group": "R-3m", "property": "Seebeck coefficient against doping and temperature", "of": {"carriers": "electrons"}, "method": {"name": "Boltzmann equation at a constant relaxation time, on HSE06's bands with spin–orbit coupling, as our own script fitted them to its levels and r²SCAN's", "program": "The DFT code and BoltzTraP2 26.3.1", "known_error": "In our only tests with gaps over 1 eV in r²SCAN, on three oxides and TiCoSb, whose gaps reach 2.2 eV, it fell short of all 14 measured coefficients, typically by a third."}, "notes": ["BoltzTraP2 interpolated the bands from 336 k-points that symmetry leaves distinct, and misses further points near the edges by about 2 meV.", "Each mass is that of one parabolic band with as many electrons and the same conductivity or Seebeck coefficient.", "The values without an axis are for grains of all orientations side by side.", "While one sign of carrier conducts, the coefficient depends on how the relaxation time changes with energy, and not on its length. The second set of values has scattering in proportion to the density of states, which in doped crystals missed measurements by more, nearly always falling short, and sometimes had the wrong sign.", "The highest power factor is sought among the dopings of 10¹⁷ to 10²¹ per cm³ that give the coefficient the carriers' own sign, and leave the Fermi level within 0.5 eV of the gap.", "Doping only moves the Fermi level in the static crystal's bands, which is crude at 10²¹ per cm³. Phonon drag and polarons are left out, and whether the crystal can be so doped or so heated isn't calculated.", "The remaining notes are on the crystal's structure and ground state.", "The gap in r²SCAN is typically 20 to 30% too narrow, by our tests."], "structure": {"cell": {"a": 3.182, "c": 15.351}, "sites": [["Mg", "3a", 0, 0, 0], ["Hf", "3b", 0, 0, 0.5], ["N", "6c", 0, 0, 0.2456]], "relaxed_in": "r²SCAN", "starting_structure": "a calculated one from the Alexandria database"}, "values": {"net_doping_per_cm3": [1e+18, 1e+19, 1e+20, 1e+21], "seebeck_coefficient_microvolt_per_K": {"300 K": [-484, -289, -118, -30], "600 K": [-576, -379, -191, -58], "900 K": [-630, -432, -240, -85]}, "seebeck_coefficient_with_scattering_by_density_of_states_microvolt_per_K": {"300 K": [-434, -242, -83, -16], "600 K": [-526, -329, -147, -33], "900 K": [-579, -381, -192, -50]}, "seebeck_coefficient_by_axis_microvolt_per_K": {"a": {"300 K": [-485, -289, -118, -30], "600 K": [-576, -379, -191, -59], "900 K": [-630, -432, -240, -86]}, "c": {"300 K": [-484, -289, -117, -29], "600 K": [-575, -378, -190, -57], "900 K": [-629, -431, -239, -84]}}, "conductivity_over_relaxation_time_1e18_per_ohm_m_s": {"300 K": [0.079, 0.79, 7.7, 68], "600 K": [0.076, 0.76, 7.5, 67], "900 K": [0.074, 0.74, 7.3, 66]}, "conductivity_over_relaxation_time_by_axis_1e18_per_ohm_m_s": {"a": {"300 K": [0.082, 0.81, 7.9, 70], "600 K": [0.079, 0.79, 7.7, 70], "900 K": [0.076, 0.76, 7.5, 69]}, "c": {"300 K": [0.074, 0.73, 7.2, 62], "600 K": [0.071, 0.71, 7.0, 61], "900 K": [0.068, 0.68, 6.7, 60]}}, "fermi_level_above_the_conduction_band_bottom_eV": {"300 K": [-0.08, -0.02, 0.07, 0.36], "600 K": [-0.22, -0.1, 0.05, 0.35], "900 K": [-0.37, -0.19, 0.0, 0.34]}, "conductivity_mass_in_electron_masses": {"300 K": [0.36, 0.36, 0.37, 0.42], "600 K": [0.37, 0.37, 0.38, 0.42], "900 K": [0.38, 0.38, 0.39, 0.43]}, "seebeck_mass_in_electron_masses": {"300 K": [0.93, 0.93, 0.94, 0.99], "600 K": [0.95, 0.95, 0.95, 0.99], "900 K": [0.96, 0.96, 0.96, 0.99]}, "highest_power_factor_over_relaxation_time_1e10_W_per_m_K2_s": {"300 K": 11, "600 K": 30, "900 K": 53}, "doping_at_that_power_factor_per_cm3": {"300 K": 8e+19, "600 K": 2e+20, "900 K": 4e+20}, "seebeck_coefficient_at_that_power_factor_microvolt_per_K": {"300 K": -129, "600 K": -134, "900 K": -138}, "gap_of_these_bands_eV": 2.14}, "ground_state": {"method": "r²SCAN", "program": "dft", "energy_above_hull_meV_per_atom": 13, "magnetic_order": "none"}, "notes_on_the_results": {"notes": ["The bands are r²SCAN's, corrected by a fit to HSE06's own levels at 64 k-points. Near the edges the fit misses a point that is left out of it by about 3 meV, on average.", "The bands have a gap of 2.14 eV, against a gap of 1.55 eV in r²SCAN with spin–orbit coupling.", "Within 0.3 eV of their bottom, the conduction bands have minima at the zone-boundary point k = (0, 0.5, 1) (3 valleys). Here k is in the reciprocal axes of the conventional cell. Valleys with a barrier of under 15 meV between them count as one.", "The remaining notes are on the crystal's structure and ground state.", "The crystal lies 13 meV per atom above another structure of this formula, one built by analogy with a form of MgZrN₂, in space group I4_1/amd."]}, "run_times": {"this_property": ["r²SCAN+SOC single point with band energies, 5 runs (4 atoms, 196 k-points): from 6 s (bands at 8 k-points) to 15 s (bands at 141 k-points) on 4 vCPUs (AMD EPYC), summing to 55 s.", "Gaussian-process model of a hybrid's correction to the bands, 3 runs: 1 to 2 s each on 4 vCPUs (AMD EPYC), summing to 4 s.", "HSE06+SOC single point with band energies, 2 runs (4 atoms, 108 k-points, light settings): 21 s (bands at 28 k-points) and 21 s (bands at 20 k-points) on 16 vCPUs (AMD EPYC).", "BoltzTraP2, band interpolation and Boltzmann transport (4 atoms, 4 bands, 336 irreducible k-points): 12 s on 4 vCPUs (Intel Xeon).", "BoltzTraP2, band interpolation and search for valleys (4 atoms, 4 bands, 336 irreducible k-points): 9 s on 4 vCPUs (Intel Xeon).", "Together these used 17 vCPU-minutes."]}}